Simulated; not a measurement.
{"formula": "Sr3Fe2O5Cl2", "space_group": "I4/mmm", "property": "Raman spectrum", "method": {"name": "harmonic modes at Γ, from force constants by displacements in r²SCAN+U, and Raman tensors by perturbation theory in PBEsol, with Placzek's formula for a powder's areas at 532 nm and 300 K, off resonance", "program": "The DFT code, with our own scripts for the modes, their symmetries and their areas", "known_error": "In our tests on 11 magnets with a gap, ten of them with a U, half of 62 measured Raman lines were met within 1.2%, and nine in ten within 3.8%."}, "notes": ["Strongest means of largest area. Widths aren't calculated, and a narrow line may stand taller.", "At third order the DFT code takes a magnet only in a GGA without a U, whose gap is usually far too narrow, and the response may then be several times too large. So the lines' areas, the permittivity and any longitudinal frequency are unsettled, and nothing that rests on them counts as a value.", "Only a few kinds of bond are examined in naming a mode's motion, so it may also stretch others.", "The magnetic order has less symmetry than the atoms, and the modes are averaged over its domains, so any splitting that it causes is left out.", "Scattering by magnons is left out.", "The remaining notes are on the crystal's structure and ground state.", "In our tests on oxides, the gap in r²SCAN with a U missed measured ones by 0.5 eV on average, and was about as often too wide as too narrow.", "r²SCAN+U can choose the wrong magnetic order, or give one to a crystal that really has none."], "caution": "Some of these results are doubtful; see the notes after them.", "values": {"lines_allowed_by_symmetry": 10, "strongest_line_cm-1": null, "strongest_line_percent_of_area": null, "strongest_line_efficiency_1e-9_per_cm_per_sr": null, "total_efficiency_1e-9_per_cm_per_sr": null, "lines": [{"frequency_cm-1": 72, "symmetry": "Eg", "area_percent_of_strongest": null, "kinetic_energy_and_motion": "Sr 60%"}, {"frequency_cm-1": 113, "symmetry": "A1g", "area_percent_of_strongest": null, "kinetic_energy_and_motion": "Sr 67%, Cl 23%"}, {"frequency_cm-1": 171, "symmetry": "Eg", "area_percent_of_strongest": null, "kinetic_energy_and_motion": "Fe 45%, Cl 38%"}, {"frequency_cm-1": 193, "symmetry": "Eg", "area_percent_of_strongest": null, "kinetic_energy_and_motion": "Cl 49%, Sr 34%"}, {"frequency_cm-1": 207, "symmetry": "A1g", "area_percent_of_strongest": null, "kinetic_energy_and_motion": "Cl 77%, Sr 17%"}, {"frequency_cm-1": 246, "symmetry": "B1g", "area_percent_of_strongest": null, "kinetic_energy_and_motion": "O 100%"}, {"frequency_cm-1": 272, "symmetry": "A1g", "area_percent_of_strongest": null, "kinetic_energy_and_motion": "Fe 67%, O 19%"}, {"frequency_cm-1": 291, "symmetry": "Eg", "area_percent_of_strongest": null, "kinetic_energy_and_motion": "O 76%, Fe 22%"}, {"frequency_cm-1": 467, "symmetry": "A1g", "area_percent_of_strongest": null, "kinetic_energy_and_motion": "O 69%, Fe 28%"}, {"frequency_cm-1": 519, "symmetry": "Eg", "area_percent_of_strongest": null, "kinetic_energy_and_motion": "O 97%; stretches Fe–O"}], "optical_modes_by_where_symmetry_allows_them": {"Raman": "4A1g + B1g + 5Eg", "infrared": "5A2u + 6Eu", "neither Raman nor infrared": "B2u"}, "mean_electronic_permittivity_in_PBEsol": null}, "structure": {"cell": {"a": 3.953, "c": 23.923}, "sites": [["Sr", "2a", 0, 0, 0], ["Sr", "4e", 0, 0, 0.1559], ["Fe", "4e", 0, 0, 0.4215], ["O", "2b", 0, 0, 0.5], ["O", "8g", 0, 0.5, 0.0894], ["Cl", "4e", 0, 0, 0.2959]], "relaxed_in": "r²SCAN+U (U = 2.5 eV on Fe)", "starting_structure": "a measured one from the Crystallography Open Database"}, "ground_state": {"method": "r²SCAN+U", "program": "dft", "energy_above_hull_meV_per_atom": 0, "magnetic_order": "antiferromagnetic"}, "notes_on_the_results": {"notes": ["By the unsettled areas, the line of largest area, at 246 cm⁻¹ and of symmetry B1g, has an efficiency of 8084 × 10⁻⁹ per cm and steradian, and 63% of the area of all the lines. Together, they have 12743 × 10⁻⁹ per cm and steradian.", "In the vibration at 246 cm⁻¹, with the largest move of an atom taken as 0.1 Å, the first-order changes of length include −0.07 to +0.07 Å for Sr–O (2.54 to 2.91 Å long, and changing most at 2.91).", "For the three strongest lines by the unsettled areas, the sites with at least 15% of the kinetic energy are: O2 (100%) in the B1g line at 246 cm⁻¹; Sr2 (67%) and Cl (23%) in the A1g line at 113 cm⁻¹; Fe (67%) and O2 (19%) in the A1g line at 272 cm⁻¹. An element's sites are numbered in the structure's order.", "With a least direct gap of only 0.96 eV in PBEsol, the Raman strengths are rough, and in our test a gap of 1.2 eV gave ZnO the wrong strongest line. They grow fast as a gap narrows, so any error in the gap shows in them, and a laser of 2.33 eV that is near the real gap, or above it, gives other strengths, by resonance.", "A separate calculation of its harmonic spectrum, by frozen waves, found no imaginary mode at its own wavevectors."]}, "run_times": {"this_property": ["r²SCAN+U finite-difference Γ-point phonons with their ground state (24 atoms, 48 k-points, spin-polarised): 7.1 min on 16 vCPUs (AMD EPYC).", "PBEsol single point, 2 runs (24 atoms, 32 k-points, spin-polarised): 15 to 26 s each on 4 vCPUs.", "PBEsol single point (24 atoms, 100 k-points, spin-polarised): 16 s on 16 vCPUs (Intel Xeon).", "PBEsol DFPT Raman tensors and χ⁽²⁾ with their ground state (24 atoms, 4×4×4 k-mesh, 144-point k-mesh for the field's response in a reduced basis, spin-polarised): 63 min on 16 vCPUs (Intel Xeon).", "PBEsol single point with band energies, 3 runs (24 atoms, 100 k-points, spin-polarised): from 19 s (bands at 45 k-points) to 50 s (bands at 77 k-points) on 16 vCPUs, summing to 1.7 min.", "Together these used 19 vCPU-hours."]}}